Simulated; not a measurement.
{"material": "Li(110) on VB(101) (CrB structure)", "family": "metal films on borides", "design": {"metal": "Li(110)", "substrate": "VB(101)"}, "interface": "Li(110) on VB(101) (CrB structure)", "metal_structure": "bcc", "model": "A clean film on a clean face, at 0 K. It is strained to a common cell with at least six of its atoms to a layer, and never to a smaller one or a multiple of that, even where the two lattices match, so it usually meets the face at many different sites. The work of adhesion is the work to part them, or twice the metal's surface energy if that is less. The contact angle follows from it by the Young–Dupré equation.", "method": "r²SCAN+rVV10 with PAW at 450 eV, in the DFT code. The learned potential PET-MAD searched for the face's reconstruction and the film's placing, and DFT relaxed the lowest that it found, with the ceramic's lower half held and the film's outer layers rigid. There is no dipole correction. Each material's crystal and surface energy, and an insulator's band edges, were calculated once beforehand, and aren't among this design's timed runs.", "check_against_measurements": {"summary": "The work of adhesion was compared with published wetting, mostly read at second hand (Samsonov 1973, Passerone 2006 and 2007, and others). Nearly all is of liquid drops, whose works were divided by 0.78, the median ratio of the liquids' measured tensions to the calculated surface energies. On 18 pairs, changes were 1.21 J/m² off, against 1.36 for predicting none. All 18 were calculated to wet fully, though 13 were measured at over 90°, perhaps on oxidised faces. Each value is then twice the metal's surface energy, whatever the substrate. With one disputed pair, Cu on TiB₂, the method is no better than predicting no change. The height is unchecked. Those pairs are all on TiB₂, ZrB₂ and HfB₂, so the other borides are unchecked, as are films of Sb, Bi and compounds.", "properties": {"work of adhesion": {"bar": "missed, with an error in a change of 1.21 J/m² where at most 0.45 was allowed, and 55% of signs right where 80% were needed", "least_change_taken_as_resolved": "1.3 J/m²"}}}, "caution": "Some of these results are doubtful; see the notes after them.", "work_of_adhesion_J_per_m2": 1.1, "work_to_part_J_per_m2": 2.36, "work_to_part_before_sides_relax_J_per_m2": 2.58, "work_to_part_by_PET_MAD_J_per_m2": 2.15, "given_back_as_sides_relax_J_per_m2": {"film": 0.22, "ceramic": 0.01}, "contact_angle_degrees": 0, "metal_surface_energy_J_per_m2": 0.55, "ceramic_surface_energy_mean_of_both_faces_J_per_m2": 3.91, "first_layer_above_highest_ceramic_atom_angstrom": 1.73, "first_layer_to_nearest_ceramic_atom": {"Li–V": {"least_angstrom": 2.78, "mean_angstrom": 2.79, "film_atoms": 8, "film_atoms_near_the_least": 8, "near_means_within_angstrom": 0.35}, "Li–B": {"least_angstrom": 2.22, "mean_angstrom": 2.25, "film_atoms": 8, "film_atoms_near_the_least": 8, "near_means_within_angstrom": 0.35}}, "in_the_top_angstrom_of_a_cell_of_the_bare_face": "4 B and 2 V", "area_angstrom2": 67.6, "film_principal_strains": [0.0605, -0.0663], "angle_as_laid_between_film_shortest_in_plane_bond_and_face_shortest_repeat_degrees": 43.4, "k_mesh": [3, 3, 1], "crystals": ["VB is indexed in Cmcm, with a = 3.025 Å, b = 7.993 Å, c = 2.954 Å, as DFT relaxed it. It started from the Crystallography Open Database's entry 2107291, which PET-MAD relaxed first."], "structure_relaxed_by_PET_MAD": {"cell_angstrom": [[0.0, 7.993, 0.0], [-8.457, 0.0, 0.0], [0.0, 0.0, 27.564]], "elements": ["V", "V", "V", "V", "B", "B", "B", "B", "V", "V", "V", "V", "B", "B", "B", "B", "V", "V", "V", "V", "B", "B", "B", "B", "V", "V", "V", "V", "B", "B", "B", "B", "V", "V", "B", "B", "V", "V", "B", "B", "V", "V", "V", "V", "B", "B", "B", "B", "V", "V", "V", "V", "B", "B", "B", "B", "V", "V", "V", "V", "B", "B", "B", "B", "Li", "Li", "Li", "Li", "Li", "Li", "Li", "Li", "Li", "Li", "Li", "Li", "Li", "Li", "Li", "Li", "Li", "Li", "Li", "Li", "Li", "Li", "Li", "Li", "Li", "Li", "Li", "Li", "Li", "Li", "Li", "Li"], "positions_angstrom": [[-3.676, 5.207, 5.536], [-7.904, 5.207, 5.536], [-1.561, 6.782, 5.536], [-5.79, 6.782, 5.536], [-3.634, 7.44, 5.5], [-7.862, 7.44, 5.5], [-1.52, 4.549, 5.5], [-5.748, 4.549, 5.5], [-2.591, 1.156, 6.544], [-6.819, 1.156, 6.544], [-0.477, 2.84, 6.545], [-4.705, 2.84, 6.545], [-2.584, 3.463, 6.384], [-6.813, 3.463, 6.384], [-0.47, 0.533, 6.384], [-4.698, 0.533, 6.384], [-1.497, 5.187, 7.592], [-5.725, 5.187, 7.592], [-3.611, 6.803, 7.592], [-7.839, 6.803, 7.592], [-1.49, 7.508, 7.57], [-5.718, 7.508, 7.57], [-3.604, 4.482, 7.57], [-7.833, 4.482, 7.57], [-0.416, 1.181, 8.627], [-4.645, 1.181, 8.627], [-2.53, 2.816, 8.627], [-6.759, 2.816, 8.627], [-0.416, 3.495, 8.627], [-4.645, 3.495, 8.627], [-2.53, 0.502, 8.627], [-6.759, 0.502, 8.627], [-3.56, 5.18, 9.716], [-7.788, 5.18, 9.716], [-3.557, 7.489, 9.702], [-7.786, 7.489, 9.702], [-1.445, 6.809, 9.714], [-5.673, 6.81, 9.714], [-1.444, 4.5, 9.703], [-5.672, 4.5, 9.703], [-2.476, 1.184, 10.744], [-6.703, 1.185, 10.742], [-0.361, 2.813, 10.748], [-4.589, 2.812, 10.748], [-2.485, 3.506, 10.754], [-6.713, 3.507, 10.754], [-0.371, 0.489, 10.75], [-4.598, 0.49, 10.752], [-1.384, 5.151, 11.794], [-5.612, 5.15, 11.795], [-3.496, 6.84, 11.794], [-7.724, 6.84, 11.792], [-1.386, 7.471, 11.915], [-5.613, 7.473, 11.911], [-3.501, 4.518, 11.918], [-7.73, 4.52, 11.92], [-0.321, 1.223, 12.781], [-4.55, 1.221, 12.791], [-2.436, 2.774, 12.794], [-6.666, 2.773, 12.792], [-0.335, 3.449, 12.844], [-4.563, 3.447, 12.839], [-2.446, 0.553, 12.834], [-6.676, 0.552, 12.826], [-3.266, 13.015, 14.135], [-7.067, 8.861, 14.965], [-5.379, 6.953, 14.116], [-7.511, 13.028, 14.142], [-9.144, 11.0, 14.993], [-9.593, 6.966, 14.132], [-13.442, 11.054, 14.979], [-2.831, 8.905, 14.982], [-2.745, 6.531, 17.01], [-3.242, 11.385, 17.123], [-4.851, 8.618, 17.07], [-5.632, 13.432, 16.955], [-6.929, 10.722, 17.186], [-7.806, 7.29, 17.133], [-8.991, 12.73, 17.212], [-9.697, 9.282, 17.278], [-3.906, 13.572, 19.607], [-4.963, 10.575, 19.607], [-6.02, 7.577, 19.607], [-7.077, 12.573, 19.607], [-8.134, 9.576, 19.607], [-9.191, 6.578, 19.607], [-10.248, 11.574, 19.607], [-2.848, 8.576, 19.607], [-2.32, 6.078, 22.064], [-3.377, 11.074, 22.064], [-4.434, 8.077, 22.064], [-5.491, 13.073, 22.064], [-6.548, 10.075, 22.064], [-7.605, 7.078, 22.064], [-8.662, 12.074, 22.064], [-9.719, 9.076, 22.064]]}, "structure_relaxed_by_DFT": {"cell_angstrom": [[0.0, 7.993, 0.0], [-8.457, 0.0, 0.0], [0.0, 0.0, 27.564]], "elements": ["V", "V", "V", "V", "B", "B", "B", "B", "V", "V", "V", "V", "B", "B", "B", "B", "V", "V", "V", "V", "B", "B", "B", "B", "V", "V", "V", "V", "B", "B", "B", "B", "V", "V", "B", "B", "V", "V", "B", "B", "V", "V", "V", "V", "B", "B", "B", "B", "V", "V", "V", "V", "B", "B", "B", "B", "V", "V", "V", "V", "B", "B", "B", "B", "Li", "Li", "Li", "Li", "Li", "Li", "Li", "Li", "Li", "Li", "Li", "Li", "Li", "Li", "Li", "Li", "Li", "Li", "Li", "Li", "Li", "Li", "Li", "Li", "Li", "Li", "Li", "Li", "Li", "Li", "Li", "Li"], "positions_angstrom": [[-3.676, 5.207, 5.536], [-7.904, 5.207, 5.536], [-1.561, 6.782, 5.536], [-5.79, 6.782, 5.536], [-3.634, 7.44, 5.5], [-7.862, 7.44, 5.5], [-1.52, 4.549, 5.5], [-5.748, 4.549, 5.5], [-2.591, 1.156, 6.544], [-6.819, 1.156, 6.544], [-0.477, 2.84, 6.545], [-4.705, 2.84, 6.545], [-2.584, 3.463, 6.384], [-6.813, 3.463, 6.384], [-0.47, 0.533, 6.384], [-4.698, 0.533, 6.384], [-1.497, 5.187, 7.592], [-5.725, 5.187, 7.592], [-3.611, 6.803, 7.592], [-7.839, 6.803, 7.592], [-1.49, 7.508, 7.57], [-5.718, 7.508, 7.57], [-3.604, 4.482, 7.57], [-7.833, 4.482, 7.57], [-0.416, 1.181, 8.627], [-4.645, 1.181, 8.627], [-2.53, 2.816, 8.627], [-6.759, 2.816, 8.627], [-0.416, 3.495, 8.627], [-4.645, 3.495, 8.627], [-2.53, 0.502, 8.627], [-6.759, 0.502, 8.627], [-3.561, 5.176, 9.709], [-7.789, 5.176, 9.709], [-3.56, 7.496, 9.7], [-7.788, 7.496, 9.699], [-1.446, 6.814, 9.709], [-5.674, 6.814, 9.709], [-1.446, 4.494, 9.699], [-5.674, 4.494, 9.699], [-2.474, 1.188, 10.727], [-6.702, 1.189, 10.725], [-0.361, 2.809, 10.726], [-4.588, 2.809, 10.726], [-2.486, 3.504, 10.744], [-6.714, 3.504, 10.743], [-0.371, 0.492, 10.741], [-4.599, 0.493, 10.744], [-1.392, 5.146, 11.778], [-5.62, 5.146, 11.778], [-3.505, 6.845, 11.78], [-7.733, 6.844, 11.777], [-1.393, 7.464, 11.93], [-5.623, 7.466, 11.925], [-3.509, 4.527, 11.929], [-7.738, 4.527, 11.93], [-0.305, 1.22, 12.772], [-4.536, 1.219, 12.782], [-2.422, 2.779, 12.782], [-6.65, 2.779, 12.777], [-0.335, 3.434, 12.837], [-4.562, 3.434, 12.836], [-2.444, 0.564, 12.838], [-6.677, 0.563, 12.832], [-3.364, 13.022, 14.145], [-7.046, 8.974, 14.986], [-5.484, 6.963, 14.132], [-7.589, 13.006, 14.157], [-9.167, 10.971, 14.997], [-9.664, 6.97, 14.151], [-13.433, 11.006, 14.99], [-2.843, 8.948, 14.998], [-2.722, 6.532, 17.017], [-3.309, 11.391, 17.178], [-4.837, 8.586, 17.122], [-5.644, 13.403, 16.958], [-6.899, 10.691, 17.244], [-7.85, 7.302, 17.07], [-8.988, 12.673, 17.201], [-9.736, 9.339, 17.324], [-3.907, 13.574, 19.601], [-4.964, 10.576, 19.601], [-6.021, 7.579, 19.601], [-7.078, 12.575, 19.601], [-8.135, 9.577, 19.601], [-9.192, 6.58, 19.601], [-10.249, 11.576, 19.601], [-2.85, 8.578, 19.601], [-2.321, 6.08, 22.058], [-3.378, 11.076, 22.058], [-4.435, 8.078, 22.058], [-5.492, 13.074, 22.058], [-6.549, 10.077, 22.058], [-7.606, 7.079, 22.058], [-8.664, 12.075, 22.058], [-9.721, 9.078, 22.058]]}, "work_of_adhesion_is_capped": "The calculated work to part is larger than the metal's own work of cohesion, so the work of adhesion is the latter. The work to part is the interface's, and a margin of under about 0.1 J/m² doesn't settle which would break first.", "notes_on_the_results": {"warnings": ["The first layer's atoms have moved sideways against one another by 1.5 Å in rms, so that layer has turned or rearranged under the rest of the film, and the results are for that structure. In PET-MAD this placing takes 2.15 J/m² to part, against a median of 2.13 for all 16.", "Relaxed from where they part, the two sides would give 2.41 J/m². The work to part is less, since a side lies lower when it's relaxed as it was first made."]}, "run_times": ["search of a film's placings with PET-MAD (96 atoms): 86 s on 16 vCPUs (AMD EPYC).", "r²SCAN+rVV10 relaxation of a slab, 5 runs (32 to 96 atoms): 24 to 102 s each on 16 vCPUs (AMD EPYC, Intel Xeon)."]}